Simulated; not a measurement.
{"formula": "Ag4Ga2Al3", "space_group": "P3m1", "property": "Bader charges", "method": {"name": "r²SCAN, with Bader's analysis of the density", "program": "our DFT code", "known_error": "In our tests on over 100 crystals, our DFT code's and VASP's mean charges of an element differed by 0.01 e in the median, and by about 0.3 e at most, in perchlorates, where our DFT code's match a calculation with all the electrons."}, "notes": ["Sites are numbered by element in the order of the structure's list, and are given only where an element's atoms differ by 0.05 e or more.", "A Bader charge is not an oxidation state: in a salt it's usually smaller, and in an alloy it also counts how the atoms share the space.", "Our own script averages the atoms' charges, and gives any maximum of the density on a bond between two like atoms of a non-metal or metalloid to those atoms.", "Electrons between the atoms, as in an electride, count as an atom's unless the density has a maximum there."], "structure": {"cell": {"a": 2.924, "c": 20.589}, "sites": [["Ag", "1a", 0, 0, 0], ["Ag", "1a", 0, 0, 0.2107], ["Ag", "1b", "1/3", "2/3", 0.3269], ["Ag", "1b", "1/3", "2/3", 0.539], ["Ga", "1a", 0, 0, 0.6524], ["Ga", "1a", 0, 0, 0.8709], ["Al", "1a", 0, 0, 0.4321], ["Al", "1b", "1/3", "2/3", 0.1053], ["Al", "1b", "1/3", "2/3", 0.7611]], "relaxed_in": "r²SCAN", "starting_structure": "a calculated one from the Alexandria database"}, "values": {"mean_charges_e": {"Ag": -0.41, "Ga": -0.19, "Al": 0.67}, "charges_of_unlike_sites_e": {"Ag1": -0.44, "Ag2": -0.39, "Ag3": -0.38, "Ag4": -0.41, "Ga1": -0.23, "Ga2": -0.15, "Al1": 0.75, "Al2": 0.8, "Al3": 0.46}, "mean_basin_volumes_Å3": {"Ag": 19.0, "Ga": 18.3, "Al": 13.3}}, "ground_state": {"method": "r²SCAN", "program": "our DFT code", "energy_above_hull_meV_per_atom": 77, "magnetic_order": "none"}, "run_times": {"this_property": ["Our DFT code, r²SCAN single point with Bader charges (9 atoms, 867 k-points): 25 s on 4 vCPUs (AMD EPYC)."]}}